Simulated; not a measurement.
{"formula": "BeGaAlSe4", "space_group": "I-4", "property": "phonon spectrum", "method": {"name": "harmonic phonons by finite displacements in r²SCAN", "program": "The DFT code for the forces and phonopy 4.13 for the interpolation, with our own scripts for the force constants and sums", "known_error": "In our tests of r²SCAN on insulators without moments, the highest optical frequency at Γ, without any longitudinal shift, was typically 1.3% from the measured one (91 crystals) and the entropy at 298 K 1.2% (62), with nine in ten within about 6 and 4%, but one soft polar mode was 30% too low."}, "notes": ["The force constants are from frozen waves at 4 distinct wavevectors, on a superlattice that is at least 10 Å across.", "The LO–TO splitting is from Born charges and ε∞ found by perturbation theory with r²SCAN.", "The optical frequencies at Γ are without the shift of the longitudinal modes.", "The sums over the modes are given whether or not the crystal survives to each temperature, and leave out anharmonicity and thermal expansion.", "An instability between the calculated wavevectors could be missed, as could a weak one to a uniform strain.", "The Debye temperature is that of a Debye spectrum with the same mean frequency, and can lie far from the usual one, which rests on the sound waves.", "The dispersion's lines are in the reciprocal axes of the conventional cell, and run from Γ up to the wave that doubles the primitive cell. A point with * is interpolated, which is least sure for the lowest branches, and can make a real mode imaginary. At ζ = 0 the longitudinal modes have their shift for that direction.", "Wavevectors q are in the reciprocal axes of the conventional cell.", "The remaining notes are on the crystal's structure and ground state.", "The gap in r²SCAN is typically 20 to 30% too narrow, by our tests."], "values": {"has_imaginary_modes": false, "highest_frequency_cm-1": 501, "optical_frequencies_at_gamma_cm-1": [98, 98, 116, 140, 140, 142, 150, 200, 210, 234, 234, 259, 337, 337, 367, 441, 478, 478], "highest_longitudinal_frequency_at_gamma_cm-1": 499, "frequencies_at_zone_boundary_cm-1": {"q = (1/2, 0, 1/2)": [63, 79, 88, 96, 104, 112, 121, 136, 150, 160, 178, 198, 244, 245, 251, 343, 349, 367, 425, 488, 500], "q = (1/2, 1/2, 0)": [64, 67, 76, 78, 87, 95, 114, 124, 155, 187, 188, 212, 236, 239, 261, 339, 352, 379, 436, 484, 500], "q = (0, 0, 1)": [74, 74, 90, 90, 90, 104, 119, 119, 122, 173, 176, 216, 234, 234, 258, 337, 337, 399, 456, 500, 500]}, "dispersion_cm-1": {"(ζ, 0, 0)": {"ζ = 0": [0, 0, 0, 98, 100, 116, 140, 141, 142, 150, 200, 210, 234, 246, 259, 337, 358, 367, 441, 478, 499], "ζ = 1/4*": [44, 48, 59, 98, 101, 111, 130, 135, 149, 153, 195, 203, 237, 249, 254, 340, 356, 364, 432, 482, 499], "ζ = 1/2*": [71, 76, 82, 95, 102, 112, 126, 136, 144, 158, 187, 193, 244, 245, 251, 343, 351, 364, 427, 488, 499], "ζ = 3/4*": [74, 78, 90, 91, 98, 105, 116, 129, 134, 172, 177, 202, 238, 243, 254, 339, 344, 384, 443, 495, 500], "ζ = 1": [74, 74, 90, 90, 90, 104, 119, 119, 122, 173, 176, 216, 234, 234, 258, 337, 337, 399, 456, 500, 500]}, "(ζ, ζ, 0)": {"ζ = 0": [0, 0, 0, 98, 100, 116, 140, 141, 142, 150, 200, 210, 234, 246, 259, 337, 358, 367, 441, 478, 499], "ζ = 1/8*": [25, 34, 48, 97, 103, 110, 132, 137, 148, 152, 198, 206, 235, 248, 257, 339, 358, 366, 436, 481, 498], "ζ = 1/4*": [45, 65, 79, 90, 98, 105, 119, 130, 151, 159, 199, 202, 236, 251, 253, 340, 356, 367, 430, 487, 494], "ζ = 3/8*": [59, 76, 80, 84, 92, 98, 105, 129, 154, 172, 195, 208, 237, 243, 258, 340, 353, 374, 433, 487, 497], "ζ = 1/2": [64, 67, 76, 78, 87, 95, 114, 124, 155, 187, 188, 212, 236, 239, 261, 339, 352, 379, 436, 484, 500]}, "(0, 0, ζ)": {"ζ = 0": [0, 0, 0, 98, 98, 116, 140, 140, 142, 150, 200, 210, 234, 234, 266, 337, 337, 402, 457, 478, 478], "ζ = 1/4*": [23, 23, 34, 98, 98, 113, 137, 137, 137, 154, 202, 207, 234, 234, 265, 337, 337, 401, 457, 481, 481], "ζ = 1/2*": [45, 45, 65, 97, 97, 106, 129, 129, 130, 161, 197, 209, 234, 234, 262, 337, 337, 400, 456, 489, 489], "ζ = 3/4*": [64, 64, 86, 94, 94, 101, 122, 122, 124, 167, 186, 214, 234, 234, 260, 337, 337, 400, 456, 497, 497], "ζ = 1": [74, 74, 90, 90, 90, 104, 119, 119, 122, 173, 176, 216, 234, 234, 258, 337, 337, 399, 456, 500, 500]}}, "density_of_states": {"bin_width_cm-1": 40, "percent_of_modes": [1, 10, 21, 12, 10, 7, 10, 0, 10, 5, 4, 1, 9]}, "mean_frequency_cm-1": 223, "mean_frequency_by_element_cm-1": {"Be": 449, "Ga": 178, "Al": 313, "Se": 155}, "debye_temperature_of_the_mean_frequency_K": 427, "widest_gap_cm-1": 71, "branch_groups": [{"branches": 12, "range_cm-1": [0, 216], "kinetic_energy_percent": {"Se": 82, "Ga": 12}}, {"branches": 3, "range_cm-1": [234, 266], "kinetic_energy_percent": {"Ga": 51, "Se": 48}}, {"branches": 3, "range_cm-1": [337, 402], "kinetic_energy_percent": {"Al": 77, "Se": 19}}, {"branches": 1, "range_cm-1": [425, 457], "kinetic_energy_percent": {"Be": 89}}, {"branches": 2, "range_cm-1": [478, 501], "kinetic_energy_percent": {"Be": 92}}], "zero_point_energy_meV_per_atom": 41.4, "vibrational_free_energy_meV_per_atom": {"50 K": 41, "100 K": 38, "200 K": 21, "298 K": -5, "600 K": -126, "1000 K": -345}, "vibrational_entropy_J_per_K_mol_atoms": {"50 K": 3.2, "100 K": 9.9, "200 K": 21.4, "298 K": 29.7, "600 K": 46.0, "1000 K": 58.5}, "isochoric_heat_capacity_J_per_K_mol_atoms": {"50 K": 6.4, "100 K": 13.1, "200 K": 19.6, "298 K": 22.1, "600 K": 24.2, "1000 K": 24.7}, "isochoric_specific_heat_at_298_K_J_per_g_K": 0.367, "mean_on_site_force_constant_N_per_m": {"Be": 111, "Ga": 159, "Al": 173, "Se": 142}, "rms_displacement_along_one_axis_at_298_K_Å": {"Be": 0.106, "Ga": 0.094, "Al": 0.093, "Se": 0.093}, "rms_displacement_along_one_axis_at_0_K_Å": {"Be": 0.07, "Ga": 0.043, "Al": 0.051, "Se": 0.042}, "rms_displacement_by_axis_at_298_K_Å": {"Be": {"c": 0.101, "perpendicular to c": 0.108}, "Ga": {"c": 0.096, "perpendicular to c": 0.092}, "Al": {"c": 0.096, "perpendicular to c": 0.091}, "Se": {"c": 0.091, "perpendicular to c": 0.094}}}, "structure": {"cell": {"a": 5.426, "c": 10.7}, "sites": [["Be", "2a", 0, 0, 0], ["Ga", "2c", 0, 0.5, 0.25], ["Al", "2d", 0, 0.5, 0.75], ["Se", "8g", 0.2461, 0.2489, 0.8868]], "relaxed_in": "r²SCAN", "starting_structure": "a calculated one from the Alexandria database"}, "ground_state": {"method": "r²SCAN", "program": "dft", "energy_above_hull_meV_per_atom": 0, "magnetic_order": "none"}, "notes_on_the_results": {"notes": ["The zone's boundary is listed only where a wave doubles the cell. The softest mode there has 72% of its kinetic energy on Se and 21% on Ga."]}, "run_times": {"this_property": ["r²SCAN single point, 51 runs: from 13 s (7 atoms, 128 k-points) to 76 s (14 atoms, 64 k-points) on 4 vCPUs, summing to 33 min.", "r²SCAN DFPT permittivity and Born charges with their ground state (7 atoms, 5×5×5 k-mesh, further k-points of its own for the field's response): 26 s on 16 vCPUs (Intel Xeon).", "phonopy, phonon spectrum and thermal properties from given force constants (7 atoms): 2 s on 4 vCPUs (AMD EPYC).", "phonopy, phonon density of states from given force constants (7 atoms): 1 s on 4 vCPUs (AMD EPYC).", "phonopy, phonon dispersion from given force constants (7 atoms): 1 s on 4 vCPUs (AMD EPYC).", "Together these used 2.3 vCPU-hours."]}}